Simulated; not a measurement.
{"formula": "Sb3Se4", "space_group": "C2/m", "property": "optical response and colour of a metal", "method": {"name": "r²SCAN+rVV10", "program": "dft", "known_error": "In our tests on 21 metals, its reflectance near 633 nm missed the measured one by 4 percentage points in the median, but by 19 to 28 in copper, TiN and AuAl₂, and in an earlier test by 38 in VN."}, "notes": ["The spectrum is that of independent particles, without local fields or spin–orbit coupling. The free electrons' damping isn't calculated, but taken as 0.1 eV. The transitions between bands are smeared by 0.1 eV, and their lifetimes, which would smooth peaks and dips, are left out.", "A reflectance is a flat surface's at normal incidence, and the colour is that of its mirror reflection in daylight. They and ε are means over polarisations. The film is free-standing and has that mean ε, and the sunlight is AM1.5G. The sphere is far smaller than the wavelength, and a value for a range is a mean over photon energy.", "Local fields would change ε most for light polarised perpendicular to its layers.", "The lowest plasmon is taken as the first energy at which ε₁ rises through zero with an ε₂ under 2, or under 5 if that zero is sharp. The strongest peak of energy loss can lie far higher. Over 8 eV ε₁ often grazes zero, so the plasmon can be many eV wide, and another zero could have counted. Its energy hasn't been tested against measurement."], "values": {"unscreened_plasma_energy_of_free_electrons_eV": 2.25, "least_unscreened_plasma_energy_over_polarisations_eV": 0.92, "polarisation_of_plasmon_and_onset": "in the direction in which the crystal conducts best", "lowest_plasmon_eV": 18.01, "interband_onset_eV": null, "reflectance_percent": {"450 nm": 65, "550 nm": 62, "633 nm": 60, "650 nm": 61}, "permittivity_at_633_nm": {"ε1": 9.8, "ε2": 29}, "interband_ε2": {"0.5 eV": 9.3, "0.75 eV": 9.4, "1 eV": 13, "1.25 eV": 29, "1.5 eV": 34, "2 eV": 28, "3 eV": 21, "5 eV": 4.1}, "colour_CIELAB": {"L*": 83, "a*": -1, "b*": -3, "C*": 3}, "sunlight_absorbed_by_an_opaque_piece_percent": 42, "daylight_through_a_10_nm_film_percent": 15, "width_of_hyperbolic_range_eV": 0.03, "absorption_of_a_small_sphere_in_water_um2_per_um3": {"400 to 700 nm": 8.3, "700 to 1350 nm": 1.5}, "mean_interband_ε2_from_800_to_2500_nm": 19}, "structure": {"cell": {"a": 7.668, "b": 3.958, "c": 12.992, "beta": 101.18}, "sites": [["Sb", "2a", 0, 0, 0], ["Sb", "4i", 0.4705, 0, 0.2779], ["Se", "4i", 0.1463, 0, 0.3917], ["Se", "4i", 0.2938, 0, 0.8706]], "relaxed_in": "r²SCAN+rVV10", "starting_structure": "a calculated one from the Alexandria database"}, "ground_state": {"method": "r²SCAN+rVV10", "program": "dft", "energy_above_hull_meV_per_atom": 95, "magnetic_order": "none"}, "notes_on_the_results": {"notes": ["The free electrons' plasma energy is 2.25 eV (3.2 at 6° from a, 2.0 along b and 0.9 nearly perpendicular to the ab plane). The plasmon is given for light polarised in the direction in which the crystal conducts best. That polarisation's ε₁ first rises through zero at 0.43 eV, but with an ε₂ of 28 that is too damped to count as a plasmon. The lowest zero that is sharp, or has little loss, is the plasmon at 18.01 eV.", "Up to 8 eV, the mean ε₂ of the transitions between bands has a local peak of 34 at 1.6 eV. For light polarised in the direction in which the crystal conducts best, the ε₂ of the transitions between bands is already over 1 at 0.3 eV, the lowest energy that is looked at, so no onset is given. A clear window, in which it stays under 1 just above the plasmon, is looked for only where the plasmon lies under 5 eV.", "At 633 nm, by axis, ε is −18 + 31i at 30° from a, 20 + 38i along b and 27 + 16i at 41° from c. Depending on the polarisation, the reflectance runs from 50 to 72%, a contrast of 22 points.", "The absorption of a small sphere of it in water has no strong, clear peak between 0.5 and 5 eV, but rises to 140 μm² per μm³ by 5 eV. The sphere's plasmon needs ε₁ near −3.5 and a small ε₂.", "From 6.49 eV to 8 eV, the highest that is looked at, ε₁ is negative for one polarisation and positive for another, and that is the widest of several such stretches. But to count as hyperbolic it has to be larger in size than ε₂ in both, and no such range is 0.05 eV wide. Within that stretch it comes nearest at 7.18 eV, where ε is −1.5 + 4.1i along b and 0.90 + 2.4i at 21° from c."]}, "run_times": {"this_property": ["r²SCAN+rVV10 single point with independent-particle optics (7 atoms, 363 k-points, 110 bands, k·p interpolation between the k-points): 41 s on 16 vCPUs (AMD EPYC)."]}}